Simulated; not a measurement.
{"film": "amorphous In–Ga–Zn oxide (In:Ga:Zn = 1:3:2)", "defect": "one added H", "method": "Plane-wave PAW DFT in VASP 6.6.1, with the potentials In_d, Ga_d_GW, Zn, O and H, at 450 eV, in a periodic amorphous cell of about 72 metal atoms, made self-consistent at the one k-point (¼, ¼, ¼). Each run begins with a rough one in PBEsol, which in a charged cell gives a BRMIX warning, as it starts from neutral atoms. Every run is a single point at a structure that r²SCAN relaxed in our DFT code, in a cell that a learned potential had quenched. A defect's structure is a minimum from a search about one site. It needn't be the lowest there, nor its charge the stable one. The cell has one defect for about 100 O, and a uniform background cancels any charge. Its O are matched to the perfect film's by the least movement, which also names any vacant site, and a distance from the defect is from the nearest of that site and its H. The O K edge is the absorption of X-rays by one O's 1s electron, in the dipole approximation, as the mean of three polarisations. The cell is made self-consistent, without spin, with a whole 1s electron or half of one taken from that O and from the cell, in the meta-GGA r²SCAN or LAK. With that density held, the empty levels are found at four special k-points. A line's energy is its level, plus the cost in total energy of the whole hole in the same functional, plus one constant for each method, which puts crystalline ZnO's highest peak at 537.6 eV, the median of seven published spectra, which span 1.1 eV. Lines are Gaussians, 1 eV wide at half height, and there are no vibrations or excitations of a second electron. Everything is for 528 to 548 eV. The edge is where the cross-section first reaches 0.25 Mb, the mean energy is weighted by it, and a peak is a maximum that stands out by 3% of the highest. An initial-state shift is the depth of r²SCAN's 1s level with no hole, less the mean in the perfect cell. For that, the levels of the half of the atoms that lie furthest from the defect are aligned with the perfect cell's. The O is the hydroxyl's, or at a vacancy the one within 4 Å whose level the vacancy changes most, up or down. It's compared with the O at the same site of the perfect film. A film's spectrum would be the mean over all its O. The initial-state shifts aren't corrected for the charged defect's periodic images or background. In, Ga and Zn count as bonded to O within 2.65, 2.35 and 2.5 Å, and to H within 2.45, 2.2 and 2.25, and H to O within 1.3.", "film's_making": "The film is modelled by 8 cubic, periodic and stoichiometric cells of 168 atoms, with no surface and no hydrogen of their own. A learned potential cooled each from a melt, at 10 K/ps from 1,900 to 700 K, at no pressure. r²SCAN relaxed the cells to zero pressure, though a cube keeps a shear stress of about 1 GPa, and aged them: it put a vacancy (neutral, and +2) or a proton at each O, or a hydride beside each metal atom, relaxed, undid that and relaxed again, and kept any form that was over 0.04 eV lower with no O–O or metal–metal bond. A wider search can still find lower ones. A sputtered or ALD film isn't made so, and its structure may differ.", "known_errors": "At three sites in r²SCAN with a whole hole, a 3×3×3 mesh in place of the four k-points changed the cross-section by 1% on average, and moved the edge and peaks by at most 0.1 eV, though a faint peak can come or go. No larger cell was tried, and no second code has repeated a spectrum.", "lab_check": "Six measured peaks of crystalline β-Ga₂O₃, In₂O₃ and Mg(OH)₂ were compared with our nearest ones. On the scale that we had fixed beforehand, from the highest peaks of ZnO and MgO, r²SCAN's with a whole hole were 1.0 eV off on average, or 30% of the peaks' spacing, which misses our bar of 15%. That matched different peaks of MgO, so after seeing the spectra we set the scale here on ZnO alone. On it the miss is 0.5 eV (15%) with a whole hole in either functional, which is no fresh test. Half a hole does as well on the oxides, but gives no separate first peak in the hydroxide. The heights weren't checked, and we found no measured spectrum of a film like these or of a defect.", "series": "O K edges: added H atoms in amorphous In–Ga–Zn oxide (In:Ga:Zn = 1:3:2)", "cell": {"name": "cell 1, site 87, from a later search", "atoms_with_no_defect": "In12 Ga36 Zn24 O96", "side_Å": 12.82, "film's_density_g/cm³": 5.48}, "charge": "+1", "hydrogen_is": "a hydroxyl", "atoms_within_4_Å_of_the_defect_or_described_below,_by_their_numbers_in_this_cell,_xyz_in_Å": "H 168: 0.00 0.00 0.00; O 97: -0.54 -0.21 0.79; O 154: 1.13 0.34 -1.36; Zn 60: 0.28 -1.89 1.34; O 143: -1.46 -0.66 -2.01; In 3: -1.15 1.61 1.67; Ga 29: 0.28 -0.52 -2.72; O 87: 1.99 -2.00 0.09; Zn 69: 0.83 2.25 -1.60; Ga 39: -2.19 0.99 -1.69; O 76: 0.04 2.92 0.55; O 118: -0.52 -3.05 -0.16; In 9: 2.96 -0.44 -0.85; O 126: -2.83 1.32 0.02; Ga 42: -1.80 -2.36 -1.26; O 111: -0.96 2.17 -2.24; O 167: 1.57 -1.16 2.75; O 148: 2.67 1.61 1.61; Ga 22: 1.81 0.64 3.00; O 92: 0.23 1.57 3.23; O 149: 0.91 -2.26 -2.69; Ga 44: 1.81 3.16 0.98; In 10: -3.76 -0.42 0.86; O 104: -3.24 -2.16 -0.16; Ga 16: 1.15 -3.62 -0.87; O 99: 2.35 3.07 -0.78; O 81: -2.97 0.76 2.50", "about_this_form": ["The film doesn't go back once this defect is undone, so its changes include a lasting rearrangement."], "O": "atom 97", "is": "a hydroxyl's O", "neighbours_(and_how_many_O_each_metal_has)": "Zn at 1.95 Å (5 O), In at 2.10 Å (6 O); H at 0.983 Å", "from_the_defect_Å": 0.98, "in_the_perfect_film": "Ga at 1.87 Å (4 O), Zn at 2.00 Å (5 O), In at 2.12 Å (5 O)", "moved_from_there_Å": 1.44, "initial-state_shift_in_r²SCAN_eV": -0.08, "of_which_the_change_from_the_perfect_film_eV": -0.15, "absorption_in_the_perfect_film": {"cross-section_in_Mb_at_every_0.5_eV_from_528_eV": {"r²SCAN, whole hole": "0.00 0.00 0.00 0.00 0.00 0.04 0.13 0.23 0.42 0.74 1.06 1.10 0.90 0.72 0.63 0.59 0.53 0.46 0.45 0.54 0.63 0.55 0.51 0.62 0.74 0.76 0.68 0.62 0.57 0.48 0.45 0.44 0.43 0.43 0.43 0.42 0.39 0.37 0.38 0.40 0.42", "r²SCAN, half a hole": "0.00 0.00 0.00 0.00 0.01 0.06 0.15 0.29 0.47 0.68 0.94 1.12 1.07 0.91 0.81 0.72 0.63 0.54 0.54 0.66 0.66 0.56 0.59 0.74 0.85 0.82 0.78 0.78 0.72 0.64 0.59 0.56 0.54 0.53 0.51 0.48 0.44 0.43 0.45 0.48 0.47", "LAK, whole hole": "0.00 0.00 0.00 0.00 0.01 0.05 0.13 0.23 0.46 0.82 1.12 1.07 0.84 0.67 0.60 0.55 0.49 0.44 0.43 0.52 0.58 0.50 0.45 0.57 0.72 0.75 0.68 0.60 0.55 0.48 0.45 0.44 0.44 0.43 0.43 0.41 0.39 0.37 0.38 0.39 0.39"}, "peaks_in_eV_(and_Mb)": {"r²SCAN, whole hole": "533.3 (1.13), 538.0 (0.63), 540.3 (0.77)", "r²SCAN, half a hole": "533.6 (1.13), 537.7 (0.69), 540.1 (0.85)", "LAK, whole hole": "533.1 (1.14), 537.9 (0.58), 540.3 (0.75)"}, "edge_eV": {"r²SCAN, whole hole": 531.59, "r²SCAN, half a hole": 531.39, "LAK, whole hole": 531.56}, "mean_energy_eV": {"r²SCAN, whole hole": 538.74, "r²SCAN, half a hole": 538.93, "LAK, whole hole": 538.71}}, "absorption_with_the_defect": {"cross-section_in_Mb_at_every_0.5_eV_from_528_eV": {"r²SCAN, whole hole": "0.00 0.00 0.00 0.00 0.00 0.00 0.00 0.01 0.02 0.06 0.15 0.26 0.35 0.48 0.59 0.71 0.92 1.07 1.15 1.18 1.18 1.36 1.42 1.16 0.85 0.69 0.61 0.55 0.47 0.42 0.40 0.37 0.34 0.33 0.32 0.31 0.33 0.33 0.34 0.34 0.32", "r²SCAN, half a hole": "0.00 0.00 0.00 0.00 0.00 0.00 0.01 0.02 0.04 0.10 0.17 0.23 0.31 0.39 0.43 0.49 0.58 0.69 0.83 0.79 0.82 1.13 1.41 1.51 1.38 1.21 1.18 1.09 0.86 0.72 0.61 0.50 0.46 0.42 0.39 0.40 0.39 0.40 0.41 0.40 0.39", "LAK, whole hole": "0.00 0.00 0.00 0.00 0.00 0.00 0.00 0.00 0.02 0.05 0.13 0.24 0.36 0.49 0.61 0.72 0.93 1.10 1.14 1.16 1.14 1.27 1.38 1.18 0.86 0.66 0.58 0.53 0.47 0.42 0.41 0.39 0.34 0.33 0.32 0.31 0.32 0.32 0.33 0.34 0.32"}, "peaks_in_eV_(and_Mb)": {"r²SCAN, whole hole": "538.8 (1.44)", "r²SCAN, half a hole": "537.1 (0.84), 539.4 (1.51)", "LAK, whole hole": "538.9 (1.38)"}, "edge_eV": {"r²SCAN, whole hole": 533.46, "r²SCAN, half a hole": 533.68, "LAK, whole hole": 533.54}, "mean_energy_eV": {"r²SCAN, whole hole": 539.39, "r²SCAN, half a hole": 540.18, "LAK, whole hole": 539.4}}, "change_from_the_perfect_film_eV": {"edge": {"r²SCAN, whole hole": 1.88, "r²SCAN, half a hole": 2.29, "LAK, whole hole": 1.98}, "mean energy": {"r²SCAN, whole hole": 0.66, "r²SCAN, half a hole": 1.25, "LAK, whole hole": 0.68}}, "run_times": ["r²SCAN ground state, with core levels and field gradients, in VASP, 2 runs (168 to 169 atoms): 674 to 764 s each on 16 vCPUs (AMD EPYC).", "r²SCAN single point with a core hole, and its absorption at that density, in VASP, 2 runs (168 to 169 atoms): 1,456 to 2,493 s each on 16 vCPUs (AMD EPYC).", "r²SCAN single point with half a core hole, and its absorption at that density, in VASP, 2 runs (168 to 169 atoms): 1,414 to 3,050 s each on 16 vCPUs (AMD EPYC, Intel Xeon).", "LAK single point with a core hole, and its absorption at that density, in VASP, 2 runs (168 to 169 atoms): 1,591 to 3,062 s each on 16 vCPUs (AMD EPYC, Intel Xeon).", "LAK ground state, with core levels and field gradients, in VASP, 2 runs (168 to 169 atoms): 777 to 886 s each on 16 vCPUs (AMD EPYC)."]}